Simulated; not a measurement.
{"material": "amorphous Zr₀.₈Ga₀.₂O₁.₉ on 4H-SiC", "family": "amorphous insulators on GaN and silicon carbide", "design": {"channel": "4H-SiC", "host": "Zr", "guest": "Ga", "share": 0.2, "nitrogen": 0}, "what": "one periodic stack of amorphous Zr₀.₈Ga₀.₂O₁.₉ and 4H-SiC(0001), with two interfaces", "formula": "Ga6Zr24C120H24O69Si120", "method": "Quenched from the melt with the learned potential PET-MAD, and partly relaxed in r²SCAN with the channel's inner planes held. The barriers use this stack's line-up, HSE06 edges for the channel, and dielectric-dependent PBE0 edges for the vibrating glass. The channel is two mirrored halves, whose backs are capped with hydrogen and face each other across a gap.", "check_against_measurements": {"summary": "Barriers for holes were compared with 18 photoemission values from three groups, mostly of simple oxides on GaN. A change of insulator within one group's values was 0.63 eV off, against 1.03 eV for predicting no change, but among the metal oxides alone it was hardly better than predicting no change. Barriers for electrons failed the same check (1.6 eV off, no better than no change), and oxynitrides, the interface's own dipole and the other properties are unchecked.", "properties": {"barrier for holes": {"bar": "missed, with an error in a change of 0.63 eV, where 0.5 was allowed and predicting no change gives 1.03", "least_change_taken_as_resolved": "0.65 eV"}}, "failed": {"barrier for electrons": "an error in a change of 1.63 eV, against a bar of 0.50 and 1.60 for predicting no change"}}, "known_limit": "Against 12 measured cases on GaN and SiC, ten of this method's conduction edges were within about 0.8 eV, as often high as low. MgO's was about 3 eV too low, and that of an oxide of Al and Ti 1.5 eV too high. So a change in the barrier for electrons between insulators was no better than predicting none.", "caveats": ["By our own rule, a cell is partly crystallised if its cations' strongest Bragg peak is over half a perfect crystal's. Glassy ones have 0.15 to 0.4 of it, and some lie between.", "The hybrid's gaps of these glasses can miss those of real films by about 2 eV either way. Silica's is 9.9 eV against a measured 8.9 (Afanas'ev and Stesmans, 2000), and MgO's barriers on GaN are 2.3 eV for holes and 0.1 for electrons, against a measured 1.2 and 2.8 (Supardan and colleagues, 2019)."], "quench_ps": 13.8, "partly_crystallised": false, "strongest_bragg_peak_of_the_cations": 0.256, "barriers_ev": {"electrons": 0.46, "holes": 1.936}, "r2scan_gap_at_one_k_point_ev": 3.003, "largest_force_left_ev_angstrom": 0.198, "structure_from_learned_potential": {"lattice_angstrom": [[9.228, 5.328, 0.0], [-9.228, 5.328, 0.0], [0.0, 0.0, 42.565]], "sites_fractional": [["Si", 0.9951, 0.4966, 0.6436], ["Si", 0.1633, 0.8319, 0.6455], ["Si", 0.9956, 0.9982, 0.642], ["Si", 0.1621, 0.3296, 0.6444], ["Si", 0.3272, 0.6621, 0.6427], ["Si", 0.3326, 0.1674, 0.6459], ["Si", 0.4994, 0.4996, 0.6446], ["Si", 0.6633, 0.8328, 0.6417], ["Si", 0.4967, 0.9974, 0.6439], ["Si", 0.6648, 0.3327, 0.6442], ["Si", 0.8308, 0.6701, 0.6451], ["Si", 0.8306, 0.166, 0.6435], ["C", 0.1617, 0.6654, 0.6293], ["C", 0.3297, 0.9991, 0.6303], ["C", 0.1656, 0.166, 0.6297], ["C", 0.3303, 0.4961, 0.6299], ["C", 0.4946, 0.8303, 0.6285], ["C", 0.4983, 0.3327, 0.63], ["C", 0.6648, 0.6653, 0.6287], ["C", 0.8305, 0.0005, 0.6281], ["C", 0.6638, 0.1653, 0.6294], ["C", 0.831, 0.5018, 0.6301], ["C", 0.9985, 0.832, 0.6295], ["C", 0.998, 0.332, 0.6287], ["Si", 0.1656, 0.6667, 0.5848], ["Si", 0.3324, 0.9999, 0.5854], ["Si", 0.167, 0.167, 0.585], ["Si", 0.3328, 0.499, 0.585], ["Si", 0.4988, 0.8328, 0.5844], ["Si", 0.4996, 0.3331, 0.5852], ["Si", 0.6665, 0.666, 0.5846], ["Si", 0.8329, 0.0004, 0.5842], ["Si", 0.6661, 0.1664, 0.5849], ["Si", 0.8329, 0.5007, 0.5851], ["Si", 0.9998, 0.8326, 0.5849], ["Si", 0.9999, 0.3331, 0.5846], ["C", 0.1667, 0.5, 0.57], ["C", 0.3333, 0.8333, 0.57], ["C", 0.1667, 1.0, 0.57], ["C", 0.3333, 0.3333, 0.57], ["C", 0.5, 0.6667, 0.57], ["C", 0.5, 0.1667, 0.57], ["C", 0.6667, 0.5, 0.57], ["C", 0.8333, 0.8333, 0.57], ["C", 0.6667, 1.0, 0.57], ["C", 0.8333, 0.3333, 0.57], ["C", 0.0, 0.6667, 0.57], ["C", 0.0, 0.1667, 0.57], ["Si", 0.1667, 0.5, 0.5255], ["Si", 0.3333, 0.8333, 0.5255], ["Si", 0.1667, 1.0, 0.5255], ["Si", 0.3333, 0.3333, 0.5255], ["Si", 0.5, 0.6667, 0.5255], ["Si", 0.5, 0.1667, 0.5255], ["Si", 0.6667, 0.5, 0.5255], ["Si", 0.8333, 0.8333, 0.5255], ["Si", 0.6667, 1.0, 0.5255], ["Si", 0.8333, 0.3333, 0.5255], ["Si", 0.0, 0.6667, 0.5255], ["Si", 0.0, 0.1667, 0.5255], ["C", 0.1667, 0.6667, 0.5107], ["C", 0.3333, 0.0, 0.5107], ["C", 0.1667, 0.1667, 0.5107], ["C", 0.3333, 0.5, 0.5107], ["C", 0.5, 0.8333, 0.5107], ["C", 0.5, 0.3333, 0.5107], ["C", 0.6667, 0.6667, 0.5107], ["C", 0.8333, 0.0, 0.5107], ["C", 0.6667, 0.1667, 0.5107], ["C", 0.8333, 0.5, 0.5107], ["C", 0.0, 0.8333, 0.5107], ["C", 0.0, 0.3333, 0.5107], ["Si", 0.1667, 0.6667, 0.4663], ["Si", 0.3333, 0.0, 0.4663], ["Si", 0.1667, 0.1667, 0.4663], ["Si", 0.3333, 0.5, 0.4663], ["Si", 0.5, 0.8333, 0.4663], ["Si", 0.5, 0.3333, 0.4663], ["Si", 0.6667, 0.6667, 0.4663], ["Si", 0.8333, 0.0, 0.4663], ["Si", 0.6667, 0.1667, 0.4663], ["Si", 0.8333, 0.5, 0.4663], ["Si", 0.0, 0.8333, 0.4663], ["Si", 0.0, 0.3333, 0.4663], ["C", 1.0, 0.5, 0.4517], ["C", 0.1667, 0.8333, 0.4517], ["C", 0.0, 0.0, 0.4517], ["C", 0.1667, 0.3333, 0.4517], ["C", 0.3333, 0.6667, 0.4517], ["C", 0.3333, 0.1667, 0.4517], ["C", 0.5, 0.5, 0.4517], ["C", 0.6667, 0.8333, 0.4517], ["C", 0.5, 1.0, 0.4517], ["C", 0.6667, 0.3333, 0.4517], ["C", 0.8333, 0.6667, 0.4517], ["C", 0.8333, 0.1667, 0.4517], ["Si", 1.0, 0.5, 0.4072], ["Si", 0.1667, 0.8333, 0.4072], ["Si", 0.0, 0.0, 0.4072], ["Si", 0.1667, 0.3333, 0.4072], ["Si", 0.3333, 0.6667, 0.4072], ["Si", 0.3333, 0.1667, 0.4072], ["Si", 0.5, 0.5, 0.4072], ["Si", 0.6667, 0.8333, 0.4072], ["Si", 0.5, 1.0, 0.4072], ["Si", 0.6667, 0.3333, 0.4072], ["Si", 0.8333, 0.6667, 0.4072], ["Si", 0.8333, 0.1667, 0.4072], ["C", 0.1667, 0.6667, 0.3924], ["C", 0.3333, 0.0, 0.3924], ["C", 0.1667, 0.1667, 0.3924], ["C", 0.3333, 0.5, 0.3924], ["C", 0.5, 0.8333, 0.3924], ["C", 0.5, 0.3333, 0.3924], ["C", 0.6667, 0.6667, 0.3924], ["C", 0.8333, 0.0, 0.3924], ["C", 0.6667, 0.1667, 0.3924], ["C", 0.8333, 0.5, 0.3924], ["C", 0.0, 0.8333, 0.3924], ["C", 0.0, 0.3333, 0.3924], ["H", 0.1667, 0.6667, 0.3673], ["H", 0.3333, 0.0, 0.3673], ["H", 0.1667, 0.1667, 0.3673], ["H", 0.3333, 0.5, 0.3673], ["H", 0.5, 0.8333, 0.3673], ["H", 0.5, 0.3333, 0.3673], ["H", 0.6667, 0.6667, 0.3673], ["H", 0.8333, 0.0, 0.3673], ["H", 0.6667, 0.1667, 0.3673], ["H", 0.8333, 0.5, 0.3673], ["H", 0.0, 0.8333, 0.3673], ["H", 0.0, 0.3333, 0.3673], ["Si", 0.0014, 0.5004, 0.9997], ["Si", 0.1702, 0.8379, 0.0008], ["Si", 0.0019, 0.0035, 0.0002], ["Si", 0.1672, 0.3359, 0.0001], ["Si", 0.3341, 0.668, 0.9987], ["Si", 0.3338, 0.1696, 0.0004], ["Si", 0.5041, 0.5037, 0.0], ["Si", 0.6718, 0.8353, 0.9987], ["Si", 0.5011, 0.0064, 0.9988], ["Si", 0.6692, 0.3362, 1.0], ["Si", 0.8354, 0.6677, 0.0003], ["Si", 0.8358, 0.1704, 0.9998], ["C", 0.1677, 0.6683, 0.0143], ["C", 0.3353, 0.0033, 0.0153], ["C", 0.1678, 0.1701, 0.0149], ["C", 0.3356, 0.5022, 0.0143], ["C", 0.5023, 0.8366, 0.0125], ["C", 0.502, 0.3363, 0.0144], ["C", 0.669, 0.669, 0.0149], ["C", 0.8343, 0.0031, 0.0146], ["C", 0.6689, 0.1688, 0.0146], ["C", 0.8363, 0.5017, 0.0147], ["C", 0.0019, 0.8358, 0.0145], ["C", 0.0011, 0.3351, 0.0147], ["Si", 0.1668, 0.6668, 0.0589], ["Si", 0.3338, 0.0005, 0.0593], ["Si", 0.1668, 0.1673, 0.0591], ["Si", 0.3339, 0.5005, 0.0589], ["Si", 0.5005, 0.834, 0.0581], ["Si", 0.5004, 0.334, 0.0589], ["Si", 0.6669, 0.6671, 0.0591], ["Si", 0.8331, 0.0005, 0.0589], ["Si", 0.667, 0.1667, 0.0589], ["Si", 0.8339, 0.5002, 0.059], ["Si", 0.0003, 0.8338, 0.059], ["Si", 0.9999, 0.3334, 0.0592], ["C", 0.1667, 0.5, 0.0738], ["C", 0.3333, 0.8333, 0.0738], ["C", 0.1667, 1.0, 0.0738], ["C", 0.3333, 0.3333, 0.0738], ["C", 0.5, 0.6667, 0.0738], ["C", 0.5, 0.1667, 0.0738], ["C", 0.6667, 0.5, 0.0738], ["C", 0.8333, 0.8333, 0.0738], ["C", 0.6667, 1.0, 0.0738], ["C", 0.8333, 0.3333, 0.0738], ["C", 0.0, 0.6667, 0.0738], ["C", 0.0, 0.1667, 0.0738], ["Si", 0.1667, 0.5, 0.1183], ["Si", 0.3333, 0.8333, 0.1183], ["Si", 0.1667, 1.0, 0.1183], ["Si", 0.3333, 0.3333, 0.1183], ["Si", 0.5, 0.6667, 0.1183], ["Si", 0.5, 0.1667, 0.1183], ["Si", 0.6667, 0.5, 0.1183], ["Si", 0.8333, 0.8333, 0.1183], ["Si", 0.6667, 1.0, 0.1183], ["Si", 0.8333, 0.3333, 0.1183], ["Si", 0.0, 0.6667, 0.1183], ["Si", 0.0, 0.1667, 0.1183], ["C", 0.1667, 0.6667, 0.1331], ["C", 0.3333, 0.0, 0.1331], ["C", 0.1667, 0.1667, 0.1331], ["C", 0.3333, 0.5, 0.1331], ["C", 0.5, 0.8333, 0.1331], ["C", 0.5, 0.3333, 0.1331], ["C", 0.6667, 0.6667, 0.1331], ["C", 0.8333, 0.0, 0.1331], ["C", 0.6667, 0.1667, 0.1331], ["C", 0.8333, 0.5, 0.1331], ["C", 0.0, 0.8333, 0.1331], ["C", 0.0, 0.3333, 0.1331], ["Si", 0.1667, 0.6667, 0.1775], ["Si", 0.3333, 0.0, 0.1775], ["Si", 0.1667, 0.1667, 0.1775], ["Si", 0.3333, 0.5, 0.1775], ["Si", 0.5, 0.8333, 0.1775], ["Si", 0.5, 0.3333, 0.1775], ["Si", 0.6667, 0.6667, 0.1775], ["Si", 0.8333, 0.0, 0.1775], ["Si", 0.6667, 0.1667, 0.1775], ["Si", 0.8333, 0.5, 0.1775], ["Si", 0.0, 0.8333, 0.1775], ["Si", 0.0, 0.3333, 0.1775], ["C", 1.0, 0.5, 0.1921], ["C", 0.1667, 0.8333, 0.1921], ["C", 0.0, 0.0, 0.1921], ["C", 0.1667, 0.3333, 0.1921], ["C", 0.3333, 0.6667, 0.1921], ["C", 0.3333, 0.1667, 0.1921], ["C", 0.5, 0.5, 0.1921], ["C", 0.6667, 0.8333, 0.1921], ["C", 0.5, 1.0, 0.1921], ["C", 0.6667, 0.3333, 0.1921], ["C", 0.8333, 0.6667, 0.1921], ["C", 0.8333, 0.1667, 0.1921], ["Si", 1.0, 0.5, 0.2366], ["Si", 0.1667, 0.8333, 0.2366], ["Si", 0.0, 0.0, 0.2366], ["Si", 0.1667, 0.3333, 0.2366], ["Si", 0.3333, 0.6667, 0.2366], ["Si", 0.3333, 0.1667, 0.2366], ["Si", 0.5, 0.5, 0.2366], ["Si", 0.6667, 0.8333, 0.2366], ["Si", 0.5, 1.0, 0.2366], ["Si", 0.6667, 0.3333, 0.2366], ["Si", 0.8333, 0.6667, 0.2366], ["Si", 0.8333, 0.1667, 0.2366], ["C", 0.1667, 0.6667, 0.2514], ["C", 0.3333, 0.0, 0.2514], ["C", 0.1667, 0.1667, 0.2514], ["C", 0.3333, 0.5, 0.2514], ["C", 0.5, 0.8333, 0.2514], ["C", 0.5, 0.3333, 0.2514], ["C", 0.6667, 0.6667, 0.2514], ["C", 0.8333, 0.0, 0.2514], ["C", 0.6667, 0.1667, 0.2514], ["C", 0.8333, 0.5, 0.2514], ["C", 0.0, 0.8333, 0.2514], ["C", 0.0, 0.3333, 0.2514], ["H", 0.1667, 0.6667, 0.2766], ["H", 0.3333, 0.0, 0.2766], ["H", 0.1667, 0.1667, 0.2766], ["H", 0.3333, 0.5, 0.2766], ["H", 0.5, 0.8333, 0.2766], ["H", 0.5, 0.3333, 0.2766], ["H", 0.6667, 0.6667, 0.2766], ["H", 0.8333, 0.0, 0.2766], ["H", 0.6667, 0.1667, 0.2766], ["H", 0.8333, 0.5, 0.2766], ["H", 0.0, 0.8333, 0.2766], ["H", 0.0, 0.3333, 0.2766], ["O", 0.5465, 0.2709, 0.7436], ["Zr", 0.3157, 0.0285, 0.9293], ["O", 0.3046, 0.6489, 0.6811], ["O", 0.662, 0.3371, 0.8456], ["O", 0.6928, 0.8356, 0.9604], ["O", 0.5949, 0.637, 0.7611], ["O", 0.1164, 0.0691, 0.7306], ["O", 0.668, 0.0067, 0.9126], ["O", 0.3218, 0.6558, 0.9604], ["O", 0.824, 0.7424, 0.8471], ["O", 0.1698, 0.5081, 0.9093], ["O", 0.0089, 0.4966, 0.9605], ["Zr", 0.3337, 0.4849, 0.9313], ["O", 0.0202, 0.7127, 0.9051], ["O", 0.1848, 0.7102, 0.7954], ["O", 0.1651, 0.3466, 0.9614], ["O", 0.8283, 0.8612, 0.7316], ["O", 0.0122, 0.4362, 0.8017], ["Zr", 0.6721, 0.6227, 0.8111], ["Zr", 0.6474, 0.6853, 0.7094], ["O", 0.5146, 0.7826, 0.7307], ["Zr", 0.6609, 0.1922, 0.9295], ["O", 0.9905, 0.0295, 0.8584], ["Zr", 0.3433, 0.2144, 0.7307], ["Zr", 0.1763, 0.5978, 0.8323], ["O", 0.3669, 0.7714, 0.8506], ["Zr", 0.6979, 0.6431, 0.9278], ["O", 0.5095, 0.6618, 0.9096], ["O", 0.723, 0.0614, 0.8006], ["Ga", 0.1522, 0.1784, 0.8828], ["Zr", 0.3781, 0.5983, 0.7647], ["O", 0.778, 0.326, 0.7681], ["Zr", 0.0113, 0.8506, 0.7177], ["O", 0.1493, 0.3244, 0.6841], ["O", 0.2885, 0.5016, 0.8071], ["O", 0.5033, 0.3887, 0.8055], ["O", 0.5424, 0.5596, 0.8496], ["O", 0.9893, 0.4799, 0.6823], ["O", 0.6758, 0.3346, 0.6824], ["O", 0.7995, 0.5517, 0.798], ["O", 0.1469, 0.8958, 0.8325], ["O", 0.054, 0.1837, 0.7916], ["O", 0.8926, 0.552, 0.7306], ["Zr", 0.6869, 0.8927, 0.7652], ["O", 0.4998, 0.0299, 0.9606], ["O", 0.9972, 0.009, 0.9623], ["Zr", 0.5748, 0.2582, 0.7908], ["O", 0.2263, 0.6152, 0.7379], ["Ga", 0.0031, 0.3441, 0.9305], ["Zr", 0.0163, 0.84, 0.8697], ["O", 0.5107, 0.5129, 0.6833], ["O", 0.1582, 0.8276, 0.6852], ["O", 0.9867, 0.995, 0.6802], ["O", 0.8376, 0.1708, 0.6822], ["O", 0.6734, 0.3336, 0.962], ["O", 0.3215, 0.9474, 0.7427], ["O", 0.8306, 0.8318, 0.9062], ["O", 0.3229, 0.3824, 0.7514], ["Zr", 0.2616, 0.2927, 0.8015], ["O", 0.6885, 0.4943, 0.8967], ["O", 0.8422, 0.1796, 0.9599], ["O", 0.3104, 0.1464, 0.7802], ["O", 0.3255, 0.1632, 0.9624], ["O", 0.3339, 0.8466, 0.9108], ["O", 0.9989, 0.3342, 0.7332], ["Zr", 0.5017, 0.8299, 0.8916], ["O", 0.802, 0.0879, 0.7431], ["O", 0.4924, 0.7886, 0.7909], ["O", 0.6606, 0.8301, 0.6796], ["Ga", 0.1435, 0.4829, 0.7047], ["O", 0.2795, 0.2475, 0.8469], ["Zr", 0.9024, 0.2337, 0.7823], ["Zr", 0.9659, 0.5761, 0.7748], ["O", 0.5086, 0.5135, 0.9607], ["O", 0.3383, 0.1788, 0.6842], ["Ga", 0.5259, 0.9211, 0.8223], ["Zr", 0.1486, 0.6759, 0.9304], ["Zr", 0.8019, 0.3478, 0.7174], ["O", 0.6458, 0.9093, 0.8535], ["O", 0.8275, 0.6584, 0.9622], ["Zr", 0.967, 0.131, 0.7128], ["O", 0.4937, 0.1667, 0.9041], ["O", 0.4862, 0.982, 0.6821], ["O", 0.1816, 0.8435, 0.9619], ["O", 0.1685, 0.0213, 0.8987], ["Ga", 0.8167, 0.9211, 0.8404], ["Zr", 0.4991, 0.3733, 0.8647], ["Zr", 0.3595, 0.833, 0.7127], ["O", 0.4572, 0.0409, 0.8076], ["Ga", 0.8199, 0.4464, 0.8732], ["O", 0.0139, 0.1937, 0.9088], ["Zr", 0.856, 0.0017, 0.9306], ["Zr", 0.233, 0.9279, 0.79], ["O", 0.9989, 0.5676, 0.8547], ["O", 0.7818, 0.8458, 0.7997], ["O", 0.8298, 0.6921, 0.6844], ["O", 0.8467, 0.3386, 0.9053], ["O", 0.0421, 0.8014, 0.7622], ["O", 0.3373, 0.3433, 0.9013]]}, "structure_after_r2scan": {"lattice_angstrom": [[9.228, 5.328, 0.0], [-9.228, 5.328, 0.0], [0.0, 0.0, 42.565]], "sites_fractional": [["Si", 0.9987, 0.4966, 0.6431], ["Si", 0.1672, 0.8323, 0.6449], ["Si", 0.9966, 0.9964, 0.6419], ["Si", 0.1657, 0.3304, 0.6436], ["Si", 0.3309, 0.6632, 0.6427], ["Si", 0.3343, 0.1663, 0.6443], ["Si", 0.5011, 0.4978, 0.6446], ["Si", 0.6658, 0.8308, 0.6425], ["Si", 0.4992, 0.9968, 0.6437], ["Si", 0.6673, 0.3324, 0.6431], ["Si", 0.8333, 0.668, 0.6443], ["Si", 0.8319, 0.1653, 0.6438], ["C", 0.165, 0.6654, 0.6292], ["C", 0.3329, 0.9988, 0.6297], ["C", 0.166, 0.1648, 0.6293], ["C", 0.3331, 0.4968, 0.6296], ["C", 0.4982, 0.8302, 0.6287], ["C", 0.5002, 0.3323, 0.6293], ["C", 0.6662, 0.664, 0.6287], ["C", 0.8315, 0.9994, 0.6284], ["C", 0.6657, 0.1643, 0.6292], ["C", 0.8342, 0.5012, 0.6294], ["C", 0.001, 0.8317, 0.6291], ["C", 0.9997, 0.3309, 0.6287], ["Si", 0.1661, 0.6667, 0.5848], ["Si", 0.333, 0.9997, 0.5851], ["Si", 0.1666, 0.1666, 0.5848], ["Si", 0.3334, 0.4992, 0.5849], ["Si", 0.4995, 0.8326, 0.5846], ["Si", 0.5001, 0.3333, 0.5849], ["Si", 0.6665, 0.6657, 0.5847], ["Si", 0.8328, 0.0002, 0.5844], ["Si", 0.6664, 0.1659, 0.5848], ["Si", 0.8336, 0.5007, 0.5849], ["Si", 0.0003, 0.8327, 0.5847], ["Si", 0.9999, 0.3326, 0.5846], ["C", 0.1667, 0.5, 0.57], ["C", 0.3333, 0.8333, 0.57], ["C", 0.1667, 1.0, 0.57], ["C", 0.3333, 0.3333, 0.57], ["C", 0.5, 0.6667, 0.57], ["C", 0.5, 0.1667, 0.57], ["C", 0.6667, 0.5, 0.57], ["C", 0.8333, 0.8333, 0.57], ["C", 0.6667, 1.0, 0.57], ["C", 0.8333, 0.3333, 0.57], ["C", 0.0, 0.6667, 0.57], ["C", 0.0, 0.1667, 0.57], ["Si", 0.1667, 0.5, 0.5255], ["Si", 0.3333, 0.8333, 0.5255], ["Si", 0.1667, 1.0, 0.5255], ["Si", 0.3333, 0.3333, 0.5255], ["Si", 0.5, 0.6667, 0.5255], ["Si", 0.5, 0.1667, 0.5255], ["Si", 0.6667, 0.5, 0.5255], ["Si", 0.8333, 0.8333, 0.5255], ["Si", 0.6667, 1.0, 0.5255], ["Si", 0.8333, 0.3333, 0.5255], ["Si", 0.0, 0.6667, 0.5255], ["Si", 0.0, 0.1667, 0.5255], ["C", 0.1667, 0.6667, 0.5107], ["C", 0.3333, 0.0, 0.5107], ["C", 0.1667, 0.1667, 0.5107], ["C", 0.3333, 0.5, 0.5107], ["C", 0.5, 0.8333, 0.5107], ["C", 0.5, 0.3333, 0.5107], ["C", 0.6667, 0.6667, 0.5107], ["C", 0.8333, 0.0, 0.5107], ["C", 0.6667, 0.1667, 0.5107], ["C", 0.8333, 0.5, 0.5107], ["C", 0.0, 0.8333, 0.5107], ["C", 0.0, 0.3333, 0.5107], ["Si", 0.1667, 0.6667, 0.4663], ["Si", 0.3333, 0.0, 0.4663], ["Si", 0.1667, 0.1667, 0.4663], ["Si", 0.3333, 0.5, 0.4663], ["Si", 0.5, 0.8333, 0.4663], ["Si", 0.5, 0.3333, 0.4663], ["Si", 0.6667, 0.6667, 0.4663], ["Si", 0.8333, 0.0, 0.4663], ["Si", 0.6667, 0.1667, 0.4663], ["Si", 0.8333, 0.5, 0.4663], ["Si", 0.0, 0.8333, 0.4663], ["Si", 0.0, 0.3333, 0.4663], ["C", 1.0, 0.5, 0.4517], ["C", 0.1667, 0.8333, 0.4517], ["C", 0.0, 0.0, 0.4517], ["C", 0.1667, 0.3333, 0.4517], ["C", 0.3333, 0.6667, 0.4517], ["C", 0.3333, 0.1667, 0.4517], ["C", 0.5, 0.5, 0.4517], ["C", 0.6667, 0.8333, 0.4517], ["C", 0.5, 1.0, 0.4517], ["C", 0.6667, 0.3333, 0.4517], ["C", 0.8333, 0.6667, 0.4517], ["C", 0.8333, 0.1667, 0.4517], ["Si", 1.0, 0.5, 0.4072], ["Si", 0.1667, 0.8333, 0.4072], ["Si", 0.0, 0.0, 0.4072], ["Si", 0.1667, 0.3333, 0.4072], ["Si", 0.3333, 0.6667, 0.4072], ["Si", 0.3333, 0.1667, 0.4072], ["Si", 0.5, 0.5, 0.4072], ["Si", 0.6667, 0.8333, 0.4072], ["Si", 0.5, 1.0, 0.4072], ["Si", 0.6667, 0.3333, 0.4072], ["Si", 0.8333, 0.6667, 0.4072], ["Si", 0.8333, 0.1667, 0.4072], ["C", 0.1667, 0.6667, 0.3924], ["C", 0.3333, 0.0, 0.3924], ["C", 0.1667, 0.1667, 0.3924], ["C", 0.3333, 0.5, 0.3924], ["C", 0.5, 0.8333, 0.3924], ["C", 0.5, 0.3333, 0.3924], ["C", 0.6667, 0.6667, 0.3924], ["C", 0.8333, 0.0, 0.3924], ["C", 0.6667, 0.1667, 0.3924], ["C", 0.8333, 0.5, 0.3924], ["C", 0.0, 0.8333, 0.3924], ["C", 0.0, 0.3333, 0.3924], ["H", 0.1667, 0.6667, 0.3673], ["H", 0.3333, 0.0, 0.3673], ["H", 0.1667, 0.1667, 0.3673], ["H", 0.3333, 0.5, 0.3673], ["H", 0.5, 0.8333, 0.3673], ["H", 0.5, 0.3333, 0.3673], ["H", 0.6667, 0.6667, 0.3673], ["H", 0.8333, 0.0, 0.3673], ["H", 0.6667, 0.1667, 0.3673], ["H", 0.8333, 0.5, 0.3673], ["H", 0.0, 0.8333, 0.3673], ["H", 0.0, 0.3333, 0.3673], ["Si", 0.9992, 0.4996, 0.0005], ["Si", 0.1676, 0.8362, 0.001], ["Si", 0.9991, 0.0016, 0.9999], ["Si", 0.1641, 0.334, 0.0006], ["Si", 0.3311, 0.6665, 0.9991], ["Si", 0.3317, 0.1687, 0.0007], ["Si", 0.5006, 0.503, 0.0012], ["Si", 0.6684, 0.8342, 0.9995], ["Si", 0.4996, 0.006, 0.999], ["Si", 0.6676, 0.3356, 0.0007], ["Si", 0.8334, 0.6674, 0.0008], ["Si", 0.8341, 0.17, 0.0004], ["C", 0.1659, 0.6678, 0.0147], ["C", 0.3334, 0.0023, 0.0152], ["C", 0.1652, 0.1684, 0.0148], ["C", 0.3323, 0.5008, 0.0148], ["C", 0.4998, 0.8358, 0.0126], ["C", 0.5, 0.3354, 0.0146], ["C", 0.6669, 0.6684, 0.0154], ["C", 0.8326, 0.0024, 0.0146], ["C", 0.6673, 0.168, 0.0148], ["C", 0.8343, 0.5014, 0.0151], ["C", 0.0005, 0.8354, 0.0146], ["C", 0.9991, 0.3341, 0.0152], ["Si", 0.1664, 0.6667, 0.0591], ["Si", 0.3334, 0.0002, 0.0592], ["Si", 0.1662, 0.1668, 0.0591], ["Si", 0.333, 0.5001, 0.0591], ["Si", 0.4999, 0.8338, 0.0582], ["Si", 0.5, 0.3336, 0.0591], ["Si", 0.6666, 0.667, 0.0593], ["Si", 0.8329, 0.0004, 0.059], ["Si", 0.6667, 0.1664, 0.0591], ["Si", 0.8336, 0.5002, 0.0592], ["Si", 0.0001, 0.8337, 0.059], ["Si", 0.9996, 0.3332, 0.0594], ["C", 0.1667, 0.5, 0.0738], ["C", 0.3333, 0.8333, 0.0738], ["C", 0.1667, 1.0, 0.0738], ["C", 0.3333, 0.3333, 0.0738], ["C", 0.5, 0.6667, 0.0738], ["C", 0.5, 0.1667, 0.0738], ["C", 0.6667, 0.5, 0.0738], ["C", 0.8333, 0.8333, 0.0738], ["C", 0.6667, 1.0, 0.0738], ["C", 0.8333, 0.3333, 0.0738], ["C", 0.0, 0.6667, 0.0738], ["C", 0.0, 0.1667, 0.0738], ["Si", 0.1667, 0.5, 0.1183], ["Si", 0.3333, 0.8333, 0.1183], ["Si", 0.1667, 1.0, 0.1183], ["Si", 0.3333, 0.3333, 0.1183], ["Si", 0.5, 0.6667, 0.1183], ["Si", 0.5, 0.1667, 0.1183], ["Si", 0.6667, 0.5, 0.1183], ["Si", 0.8333, 0.8333, 0.1183], ["Si", 0.6667, 1.0, 0.1183], ["Si", 0.8333, 0.3333, 0.1183], ["Si", 0.0, 0.6667, 0.1183], ["Si", 0.0, 0.1667, 0.1183], ["C", 0.1667, 0.6667, 0.1331], ["C", 0.3333, 0.0, 0.1331], ["C", 0.1667, 0.1667, 0.1331], ["C", 0.3333, 0.5, 0.1331], ["C", 0.5, 0.8333, 0.1331], ["C", 0.5, 0.3333, 0.1331], ["C", 0.6667, 0.6667, 0.1331], ["C", 0.8333, 0.0, 0.1331], ["C", 0.6667, 0.1667, 0.1331], ["C", 0.8333, 0.5, 0.1331], ["C", 0.0, 0.8333, 0.1331], ["C", 0.0, 0.3333, 0.1331], ["Si", 0.1667, 0.6667, 0.1775], ["Si", 0.3333, 0.0, 0.1775], ["Si", 0.1667, 0.1667, 0.1775], ["Si", 0.3333, 0.5, 0.1775], ["Si", 0.5, 0.8333, 0.1775], ["Si", 0.5, 0.3333, 0.1775], ["Si", 0.6667, 0.6667, 0.1775], ["Si", 0.8333, 0.0, 0.1775], ["Si", 0.6667, 0.1667, 0.1775], ["Si", 0.8333, 0.5, 0.1775], ["Si", 0.0, 0.8333, 0.1775], ["Si", 0.0, 0.3333, 0.1775], ["C", 1.0, 0.5, 0.1921], ["C", 0.1667, 0.8333, 0.1921], ["C", 0.0, 0.0, 0.1921], ["C", 0.1667, 0.3333, 0.1921], ["C", 0.3333, 0.6667, 0.1921], ["C", 0.3333, 0.1667, 0.1921], ["C", 0.5, 0.5, 0.1921], ["C", 0.6667, 0.8333, 0.1921], ["C", 0.5, 1.0, 0.1921], ["C", 0.6667, 0.3333, 0.1921], ["C", 0.8333, 0.6667, 0.1921], ["C", 0.8333, 0.1667, 0.1921], ["Si", 1.0, 0.5, 0.2366], ["Si", 0.1667, 0.8333, 0.2366], ["Si", 0.0, 0.0, 0.2366], ["Si", 0.1667, 0.3333, 0.2366], ["Si", 0.3333, 0.6667, 0.2366], ["Si", 0.3333, 0.1667, 0.2366], ["Si", 0.5, 0.5, 0.2366], ["Si", 0.6667, 0.8333, 0.2366], ["Si", 0.5, 1.0, 0.2366], ["Si", 0.6667, 0.3333, 0.2366], ["Si", 0.8333, 0.6667, 0.2366], ["Si", 0.8333, 0.1667, 0.2366], ["C", 0.1667, 0.6667, 0.2514], ["C", 0.3333, 0.0, 0.2514], ["C", 0.1667, 0.1667, 0.2514], ["C", 0.3333, 0.5, 0.2514], ["C", 0.5, 0.8333, 0.2514], ["C", 0.5, 0.3333, 0.2514], ["C", 0.6667, 0.6667, 0.2514], ["C", 0.8333, 0.0, 0.2514], ["C", 0.6667, 0.1667, 0.2514], ["C", 0.8333, 0.5, 0.2514], ["C", 0.0, 0.8333, 0.2514], ["C", 0.0, 0.3333, 0.2514], ["H", 0.1667, 0.6667, 0.2766], ["H", 0.3333, 0.0, 0.2766], ["H", 0.1667, 0.1667, 0.2766], ["H", 0.3333, 0.5, 0.2766], ["H", 0.5, 0.8333, 0.2766], ["H", 0.5, 0.3333, 0.2766], ["H", 0.6667, 0.6667, 0.2766], ["H", 0.8333, 0.0, 0.2766], ["H", 0.6667, 0.1667, 0.2766], ["H", 0.8333, 0.5, 0.2766], ["H", 0.0, 0.8333, 0.2766], ["H", 0.0, 0.3333, 0.2766], ["O", 0.5493, 0.2763, 0.7355], ["Zr", 0.3215, 0.0258, 0.9313], ["O", 0.3151, 0.653, 0.6814], ["O", 0.7153, 0.4141, 0.8537], ["O", 0.6848, 0.8332, 0.961], ["O", 0.5976, 0.6213, 0.7606], ["O", 0.1244, 0.0692, 0.729], ["O", 0.6636, 0.0141, 0.9137], ["O", 0.3152, 0.6519, 0.9608], ["O", 0.846, 0.7069, 0.8556], ["O", 0.1662, 0.4997, 0.9107], ["O", 0.0066, 0.4944, 0.9616], ["Zr", 0.3301, 0.4728, 0.9313], ["O", 0.9878, 0.6651, 0.9058], ["O", 0.2225, 0.7093, 0.7941], ["O", 0.1582, 0.3403, 0.9617], ["O", 0.8352, 0.8171, 0.7359], ["O", 0.0287, 0.4321, 0.7997], ["Zr", 0.7041, 0.5734, 0.819], ["Zr", 0.6528, 0.6752, 0.7101], ["O", 0.5339, 0.7784, 0.7318], ["Zr", 0.667, 0.203, 0.9292], ["O", 0.0009, 0.9961, 0.8584], ["Zr", 0.3465, 0.2297, 0.7271], ["Zr", 0.2071, 0.595, 0.8311], ["O", 0.3831, 0.7686, 0.8511], ["Zr", 0.6869, 0.6513, 0.9311], ["O", 0.4923, 0.6551, 0.9101], ["O", 0.7455, 0.046, 0.8017], ["Ga", 0.148, 0.1547, 0.8822], ["Zr", 0.3948, 0.5975, 0.7659], ["O", 0.7682, 0.2804, 0.7637], ["Zr", 0.0179, 0.8457, 0.7151], ["O", 0.1597, 0.3289, 0.6836], ["O", 0.3102, 0.4924, 0.808], ["O", 0.5403, 0.3599, 0.8028], ["O", 0.537, 0.5275, 0.8494], ["O", 0.9983, 0.482, 0.6818], ["O", 0.6818, 0.3366, 0.6808], ["O", 0.8704, 0.5826, 0.7959], ["O", 0.1721, 0.8933, 0.8294], ["O", 0.0835, 0.1939, 0.7956], ["O", 0.8976, 0.5439, 0.7304], ["Zr", 0.7165, 0.8634, 0.7712], ["O", 0.4988, 0.0304, 0.9606], ["O", 0.9895, 0.0033, 0.9619], ["Zr", 0.5622, 0.211, 0.7788], ["O", 0.2371, 0.6166, 0.738], ["Ga", 0.0053, 0.3365, 0.9312], ["Zr", 0.0558, 0.8268, 0.8672], ["O", 0.5105, 0.5046, 0.6834], ["O", 0.1652, 0.8317, 0.6842], ["O", 0.9845, 0.9897, 0.6803], ["O", 0.8404, 0.1718, 0.6829], ["O", 0.6729, 0.3323, 0.9628], ["O", 0.4117, 0.9686, 0.7492], ["O", 0.792, 0.8335, 0.9032], ["O", 0.3274, 0.3842, 0.7507], ["Zr", 0.2908, 0.2878, 0.8034], ["O", 0.633, 0.4748, 0.9084], ["O", 0.8406, 0.1793, 0.9602], ["O", 0.3225, 0.1381, 0.7755], ["O", 0.3236, 0.1627, 0.9625], ["O", 0.3204, 0.8378, 0.9096], ["O", 0.0072, 0.3357, 0.7329], ["Zr", 0.5018, 0.831, 0.8927], ["O", 0.8494, 0.062, 0.7472], ["O", 0.5128, 0.7842, 0.7918], ["O", 0.6671, 0.8251, 0.6805], ["Ga", 0.1545, 0.4889, 0.7042], ["O", 0.2907, 0.2289, 0.8481], ["Zr", 0.9197, 0.2224, 0.7829], ["Zr", 0.0137, 0.581, 0.7699], ["O", 0.5001, 0.5142, 0.9623], ["O", 0.336, 0.1749, 0.6822], ["Ga", 0.5555, 0.9211, 0.8224], ["Zr", 0.1475, 0.6667, 0.9321], ["Zr", 0.8065, 0.3455, 0.7154], ["O", 0.6561, 0.9054, 0.8568], ["O", 0.827, 0.6634, 0.9627], ["Zr", 0.9854, 0.1415, 0.7115], ["O", 0.4941, 0.1649, 0.9034], ["O", 0.4934, 0.982, 0.6819], ["O", 0.1783, 0.8386, 0.9619], ["O", 0.1707, 0.999, 0.8997], ["Ga", 0.8073, 0.8682, 0.853], ["Zr", 0.5068, 0.3586, 0.8723], ["Zr", 0.3925, 0.8379, 0.7149], ["O", 0.4747, 0.0332, 0.8102], ["Ga", 0.8782, 0.4963, 0.8789], ["O", 0.0072, 0.1813, 0.9072], ["Zr", 0.8481, 0.0036, 0.9311], ["Zr", 0.2631, 0.923, 0.7881], ["O", 0.0481, 0.5959, 0.8546], ["O", 0.7683, 0.7957, 0.8101], ["O", 0.8348, 0.6865, 0.6832], ["O", 0.8566, 0.3453, 0.9064], ["O", 0.1032, 0.8075, 0.7544], ["O", 0.317, 0.3202, 0.903]]}, "definitions": "The barrier for holes is the channel's valence edge less the insulator's, and that for electrons is the insulator's conduction edge less the channel's. By our own rule, the glass's valence edge passes over one filled level for every 20 anions, which in oxides usually puts it 0.2 to 0.7 eV under the highest, and with nitrogen can put it further. Its conduction edge passes over up to as many empty levels that are spread over fewer than ten atoms.", "run_times": ["r²SCAN and HSE06 on the channel's crystal (8 atoms): 8 s on 16 vCPUs (Intel Xeon).", "melt, quench and vibrations of the glass with PET-MAD, 6 runs (116 atoms): 1,118 to 2,377 s each on 4 vCPUs (AMD EPYC, Intel Xeon).", "r²SCAN relaxation of the glass in the DFT code, 6 runs (116 atoms): 289 to 874 s each on 16 vCPUs (AMD EPYC, Intel Xeon).", "levels of the glass in the DFT code, once with HSE06 and twice with dielectric-dependent PBE0, 6 runs (116 atoms): 383 to 644 s each on 16 vCPUs (AMD EPYC, Intel Xeon).", "melt and quench of the insulator on the channel with PET-MAD, 10 runs (267 atoms): 562 to 1,664 s each on 16 vCPUs (AMD EPYC, Intel Xeon).", "r²SCAN relaxation of the stack in the DFT code, 10 runs (363 atoms): 187 to 596 s each on 16 vCPUs (AMD EPYC, Intel Xeon)."]}